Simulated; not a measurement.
{"formula": "Na2CaRuCl8", "space_group": "P2/m", "property": "Mössbauer parameters", "of": {"nucleus": "99Ru"}, "method": {"name": "r²SCAN+rVV10", "program": "dft", "known_error": "In our tests its isomer shifts missed 11 measured ones by 0.06 mm/s on average, of a range of 1.9."}, "notes": ["The parameters are for atoms at rest. Velocities are for the γ ray of 89.4 keV. The coupling is eQVzz, for the excited level's tabulated quadrupole moment Q of +231 mb (Stone, IAEA, INDC(NDS)-0833, 2021).", "The hyperfine field rests on the calculated magnetic order, leaves out its orbital and dipolar parts, which can be as large, and isn't given as a value. In our tests on two oxides, with parallel spins, it was 0.9 and 2.9 times the measured one.", "The isomer shift is against Ru metal, from the density at the nucleus by a straight line that is fitted to the measured shifts of 11 sites. Four of those are complex ions, which we calculated in salts of our own choice. We haven't compared this nucleus's calculated couplings with measured ones.", "The gradients are those of the magnetic state, whose order, uneven filling of the orbitals or slight distortion can give a site a gradient or an asymmetry that the structure's symmetry forbids.", "The gradient at Ru depends on how its open d shell is filled, which spin–orbit coupling, left out here, can change. In our tests on four salts of Fe with nearly degenerate d orbitals, the splittings were mostly 1.6 to 3 times too large.", "The remaining notes are on the crystal's structure and ground state.", "Without a U, the gap in r²SCAN+rVV10 of a compound with moments on an open d shell can be several times too narrow.", "r²SCAN+rVV10 can choose the wrong magnetic order, or give one to a crystal that really has none."], "caution": "The crystal's structure or ground state is in some doubt; see the notes after the results.", "structure": {"cell": {"a": 6.002, "b": 7.898, "c": 6.285, "beta": 90.84}, "sites": [["Na", "2i", 0, 0.2496, 0], ["Ca", "1g", 0.5, 0, 0.5], ["Ru", "1h", 0.5, 0.5, 0.5], ["Cl", "2m", 0.2367, 0, 0.1666], ["Cl", "2n", 0.2849, 0.5, 0.1929], ["Cl", "4o", 0.2715, 0.2878, 0.6443]], "relaxed_in": "r²SCAN+rVV10", "starting_structure": "a calculated one from the Alexandria database"}, "values": {"sites": {"Ru": {"isomer_shift_mm_per_s": -0.41, "quadrupole_coupling_mm_per_s": 1.41, "Vzz_1e21_V_per_m2": 18.2, "asymmetry": 0.06, "Vzz_axis": "towards a neighbouring Cl", "contact_hyperfine_field_T": null}}}, "ground_state": {"method": "r²SCAN+rVV10", "program": "dft", "energy_above_hull_meV_per_atom": 64, "magnetic_order": "antiferromagnetic"}, "notes_on_the_results": {"notes": ["At Ru the calculation gives a contact hyperfine field of size 32.2 T.", "By Löwdin's projections, Ru's d orbitals hold 6.55 electrons, and dxy + dx²−y² − (dxz + dyz)/2 − dz² is +0.60, with z along the axis of Vzz. These counts move charge from anions to cations, so they compare only between sites with like neighbours, and to about 0.03 electron. A positive imbalance makes Vzz more positive, but uneven p orbitals, which aren't counted, often outweigh it.", "The remaining notes are on the crystal's structure and ground state.", "The ground state leaves out spin–orbit coupling, which is strong on Ru, and can change or remove the moments, and with them the order and any gap."]}, "run_times": {"this_property": ["r²SCAN+rVV10 single point with electric field gradients (24 atoms, 72 k-points, spin-polarised): 47 s on 16 vCPUs (Intel Xeon).", "r²SCAN+rVV10 single point (24 atoms, 72 k-points, spin-polarised): 97 s on 16 vCPUs (Intel Xeon).", "Together these used 38 vCPU-minutes."]}}